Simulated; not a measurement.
{"formula": "Ir3Si4", "space_group": "Pnma", "property": "dilute substitutional solute", "of": {"solute": "B", "on_the_site_of": "Si"}, "method": {"name": "r²SCAN supercell, relaxed in a fixed cell and corrected for its strain", "program": "dft", "known_error": "In pure non-magnetic metals, plain r²SCAN missed 22 measured heats of solution by 0.13 eV on average and up to 0.5, 32 changes of volume by 0.6 Å³ and up to 3.8, with transition metals' the worst, and 18 bindings with a vacancy by 0.07 eV and up to 0.2, and all three heats at saturation were 0.3 to 0.7 eV too high; no compound was checked."}, "notes": ["An element's sites are numbered in the order in which the structure lists them.", "The values leave out spin–orbit coupling."], "caution": "Some of these results are doubtful; see the notes after them.", "values": {"replaces": "Si", "site": ["Si", "4c", 0.1436, 0.25, 0.3884], "heat_of_solution_from_its_element_eV": 0.35, "chemical_potential_of_the_replaced_atom_for_that_heat_from_its_element_eV": -0.45, "heat_of_solution_at_saturation_eV": 0.35, "change_of_volume_Å3_per_solute_atom": -6.2}, "structure": {"cell": {"a": 18.9, "b": 3.7, "c": 5.809}, "sites": [["Ir", "4c", 0.0314, 0.25, 0.1964], ["Ir", "4c", 0.1763, 0.25, 0.0012], ["Ir", "4c", 0.3262, 0.25, 0.107], ["Si", "4c", 0.1436, 0.25, 0.3884], ["Si", "4c", 0.27, 0.25, 0.7175], ["Si", "4c", 0.4092, 0.25, 0.4226], ["Si", "4c", 0.4503, 0.25, 0.9738]], "relaxed_in": "r²SCAN", "starting_structure": "a calculated one from the Materials Project"}, "ground_state": {"method": "r²SCAN", "program": "dft", "energy_above_hull_meV_per_atom": 0, "magnetic_order": "none"}, "notes_on_the_results": {"notes": ["One atom of B took the place of one of Si in a supercell of 112 atoms that repeats every 9.4 Å, and the atoms were relaxed in the fixed cell. Each of four unlike sites was calculated.", "Its heat of solution on Si1 is 0.35 eV, counted from α-rhombohedral B (space group R-3m). That is for the growth of the host that favours the solute most, with a chemical potential, counted from the element at 0 K, of −0.45 eV for Si, in equilibrium with solid Ir₄Si₅ from the Materials Project. The heat would be 1.34 eV on Si2, 1.37 eV on Si4 and 1.43 eV on Si3. None of the compounds of B that were calculated would form first in that growth, so the heat at saturation is the same. The higher the heat at saturation, the less dissolves there. The other elements' sites weren't calculated, and may be cheaper.", "With the B on Si1, relaxing moves the nearest atoms: 4 Ir by 0.03 to 0.17 Å inwards; 4 Si by 0.07 Å inwards on average. The B ends 0.11 Å off the site, and as nearest neighbours has 4 Ir at 2.18 to 2.32 Å and 4 Si at 2.56 Å. By the cell's stress and the host's bulk modulus, each atom of B would shrink the crystal by 6.2 Å³, or 43% of a mean atom's volume. For the fixed cell's strain, 0.01 eV has been taken off its energy there. This state has no moments, and no run started with one on the solute.", "On Si2 the B would change the volume by −5.3 Å³, and has 6 Ir at 2.23 to 2.79 Å and 2 Si at 2.50 Å. On Si4 it would change the volume by −4.7 Å³, and has 4 Ir at 2.38 to 2.46 Å and 5 Si at 2.51 to 2.61 Å. On Si3 it would change the volume by −5.0 Å³, and has 6 Ir at 2.16 to 2.89 Å and 1 Si at 2.42 Å.", "No site between the atoms was calculated, and B usually prefers one in a metal. Each cell was relaxed again after the B had been pushed 0.3 Å off its place, so that no symmetry could hold it. That gained no more than 0.02 eV. A lower form may still have been missed. Zero-point motion and the entropy of vibrations are left out."]}, "run_times": {"this_property": ["Choice of a supercell, 2 runs: 2 to 3 s each on 16 vCPUs (AMD EPYC).", "r²SCAN single point (28 atoms, 432 k-points): 32 s on 16 vCPUs (AMD EPYC).", "r²SCAN single point, 10 runs: from 31 s (28 atoms, 432 k-points) to 5.1 min (112 atoms, 108 k-points) on 16 vCPUs (AMD EPYC), summing to 30 min.", "r²SCAN relaxation in a fixed cell, 12 runs (112 atoms, 16 k-points): from 86 s (4 steps) to 3.6 min (7 steps) on 16 vCPUs (AMD EPYC), summing to 27 min.", "Together these used 16 vCPU-hours.", "Its runs, timed or not, include those on the perfect crystal, but not any shared ones behind its elements' energies and its competing phases."]}}